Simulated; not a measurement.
{"formula": "YPtAl6", "space_group": "P4/mmm", "property": "optical response and colour of a metal", "method": {"name": "r²SCAN", "program": "dft", "known_error": "In our tests on 21 metals, its reflectance near 633 nm missed the measured one by 4 percentage points in the median, but by 19 to 28 in copper, TiN and AuAl₂, and in an earlier test by 38 in VN."}, "notes": ["The spectrum is that of independent particles, without local fields or spin–orbit coupling. The free electrons' damping isn't calculated, but taken as 0.1 eV. The transitions between bands are smeared by 0.1 eV, and their lifetimes, which would smooth peaks and dips, are left out.", "A reflectance is a flat surface's at normal incidence, and the colour is that of its mirror reflection in daylight. They and ε are means over polarisations. The film is free-standing and has that mean ε, and the sunlight is AM1.5G. The sphere is far smaller than the wavelength, and a value for a range is a mean over photon energy. The dip is the lowest clear local minimum from 390 to 750 nm, and its place is only rough.", "The lowest plasmon is taken as the first energy at which ε₁ rises through zero with an ε₂ under 2, or under 5 if that zero is sharp. The strongest peak of energy loss can lie far higher. Over 8 eV ε₁ often grazes zero, so the plasmon can be many eV wide, and another zero could have counted. Its energy hasn't been tested against measurement."], "values": {"unscreened_plasma_energy_of_free_electrons_eV": 4.27, "polarisation_of_plasmon_and_onset": "none, as they are those of the mean ε", "lowest_plasmon_eV": 15.7, "interband_onset_eV": null, "reflectance_percent": {"450 nm": 57, "550 nm": 57, "633 nm": 58, "650 nm": 58}, "permittivity_at_633_nm": {"ε1": -0.22, "ε2": 25}, "dip_in_reflectance": {"wavelength_nm": 480, "reflectance_percent": 56}, "interband_ε2": {"0.5 eV": 43, "0.75 eV": 45, "1 eV": 40, "1.25 eV": 34, "1.5 eV": 29, "2 eV": 25, "3 eV": 20, "5 eV": 5.8}, "plasmonic_quality_−ε1/ε2_at_633_nm": 0.01, "colour_CIELAB": {"L*": 80, "a*": 1, "b*": 0, "C*": 1}, "sunlight_absorbed_by_an_opaque_piece_percent": 39, "daylight_through_a_10_nm_film_percent": 19, "width_of_hyperbolic_range_eV": 0.0, "absorption_of_a_small_sphere_in_water_um2_per_um3": {"400 to 700 nm": 12, "700 to 1350 nm": 4.4}, "mean_interband_ε2_from_800_to_2500_nm": 38}, "structure": {"cell": {"a": 4.184, "c": 8.591}, "sites": [["Y", "1a", 0, 0, 0], ["Pt", "1b", 0, 0, 0.5], ["Al", "2h", 0.5, 0.5, 0.1445], ["Al", "4i", 0, 0.5, 0.3331]], "relaxed_in": "r²SCAN", "starting_structure": "a calculated one from the Alexandria database"}, "ground_state": {"method": "r²SCAN", "program": "dft", "energy_above_hull_meV_per_atom": 58, "magnetic_order": "none"}, "notes_on_the_results": {"notes": ["The mean ε₁ first rises through zero at 1.24 eV, but with an ε₂ of 35 that is too damped to count as a plasmon. The lowest zero that is sharp, or has little loss, is the plasmon at 15.70 eV.", "The mean ε₂ of the transitions between bands is already over 1 at 0.3 eV, the lowest energy that is looked at, so no onset is given. A clear window, in which it stays under 1 just above the plasmon, is looked for only where the plasmon lies under 5 eV.", "At 633 nm, by axis, ε is 1.8 + 24i across c and −4.2 + 27i along c. Depending on the polarisation, it reflects 56% across c and 61% along c, a contrast of 6 points by the unrounded values.", "The absorption of a small sphere of it in water has no strong, clear peak between 0.5 and 5 eV, but rises to 84 μm² per μm³ by 5 eV. The sphere's plasmon needs ε₁ near −3.5 and a small ε₂.", "From 0.69 eV to 2.42 eV, ε₁ is negative for one polarisation and positive for another, and that is the widest of several such stretches. But to count as hyperbolic it has to be larger in size than ε₂ in both, and no such range is 0.05 eV wide. Within that stretch it comes nearest at 1.20 eV, where ε is 4.6 + 34i across c and −9.8 + 36i along c."]}, "run_times": {"this_property": ["r²SCAN single point with independent-particle optics (8 atoms, 384 k-points, 192-point k-mesh for the optics, 79 bands, k·p interpolation between the k-points): 40 s on 4 vCPUs (AMD EPYC)."]}}